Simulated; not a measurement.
{"formula": "Ca2PtGa12", "space_group": "P4/mmm", "property": "orbital make-up of the electronic states", "method": {"name": "r²SCAN, with Löwdin's projections of the states", "program": "our DFT code", "known_error": "In our tests on 61 crystals, our DFT code and VASP agreed within 0.05 eV on a centre and 1 point on a share nine times in ten, but another choice of orbitals often changes a share by 10 to 60% of itself, and typically moves a centre by 0.1 eV, or by 0.3 for an early metal's d and 0.7 for a metal's p."}, "notes": ["Our DFT code projects the states on free atoms' orbitals, made orthogonal by Löwdin's method, and our own script averages over energy, so counts and shares are approximate.", "A shell's centre is the mean energy of the middle 80% of its filled states, over all its element's atoms, and its marks are the means around their 10% and 90% points. Its count includes its share of the bonds, so a formally empty shell has one too.", "Energies are from the Fermi level, and states are counted down to −12 eV, or −17 for Ga 4s and Ga 4p. A shell may have gaps between its marks, so its centre is a mean and needn't be a level. Weight in a distant band can pull a mark far out, and the centre too.", "Densities of states are of both spins, and are converged to about 5%, except beside narrow peaks and in dips. Those at the Fermi level are averaged over about 0.1 eV, so beside a steep edge they take in its tail.", "The rest of the states lies in shells that aren't named, such as most elements' outer s, or in no orbital, as between the atoms. Most metals' empty p shells aren't projected on, so their neighbours' counts and shares take in part of that weight.", "The empty d shell of Ca is projected on for the shares, and not for the counts.", "The d shell of Ca is wide enough to take in part of the neighbours' states, so its weight at the Fermi level can be too high.", "These states are calculated without spin–orbit coupling, which would split Pt 5d."], "values": {"filled_shells": {"Pt 5d": {"electrons_per_atom": 8.9, "centre_eV": -4.17, "lower_mark_eV": -6.1, "upper_mark_eV": -2.3}, "Ga 4s": {"electrons_per_atom": 1.1, "centre_eV": -6.77, "lower_mark_eV": -10.1, "upper_mark_eV": -2.3}, "Ga 4p": {"electrons_per_atom": 2.2, "centre_eV": -3.64, "lower_mark_eV": -8.5, "upper_mark_eV": -0.8}}, "states_at_the_fermi_level_per_eV_per_atom": 0.26, "mean_states_per_eV_per_atom_in_ranges_from_the_fermi_level": {"−1.5 to 0 eV": 0.33, "−0.3 to 0 eV": 0.28, "0 to 0.3 eV": 0.21, "0 to 1.5 eV": 0.26}, "shares_at_the_fermi_level_percent": {"Ga 4p": 69, "Ca 3d": 13, "Ga 4s": 12, "Pt 5d": 2, "the rest": 4}, "states_at_the_fermi_level_per_eV_per_atom_of_its_element": {"Ca 3d": 0.25, "Pt 5d": 0.088, "Ga 4s": 0.039, "Ga 4p": 0.22}}, "structure": {"cell": {"a": 4.257, "c": 15.958}, "sites": [["Ca", "2g", 0, 0, 0.2496], ["Pt", "1a", 0, 0, 0], ["Ga", "2h", 0.5, 0.5, 0.183], ["Ga", "2h", 0.5, 0.5, 0.3357], ["Ga", "4i", 0, 0.5, 0.0897], ["Ga", "4i", 0, 0.5, 0.4229]], "relaxed_in": "r²SCAN", "starting_structure": "a calculated one from the Alexandria database"}, "ground_state": {"method": "r²SCAN", "program": "our DFT code", "energy_above_hull_meV_per_atom": 4, "magnetic_order": "none"}, "notes_on_the_results": {"notes": ["Within 1.5 eV of the Fermi level the density of states, per eV and atom and averaged over about 0.1 eV, is highest (0.47) at the lower end of that range. Within 1.5 eV of the Fermi level it is lowest (0.15) at +0.35 eV.", "The remaining notes are on the crystal's structure and ground state.", "The crystal's relaxation began in space group P4/nbm with 30 atoms in the primitive cell, and ended within 0.03 Å of the higher symmetry of space group P4/mmm."]}, "run_times": {"this_property": ["Our DFT code, r²SCAN single point with density of states, 2 runs (15 atoms, 192 k-points, 1,280-point k-mesh for the density of states): 35 to 47 s each on 16 vCPUs (Intel Xeon).", "Of these, the runs added for the analysis of the shells (methods run: r²SCAN) used 9.3 vCPU-minutes.", "Of these, the runs added for the analysis of the Fermi level (methods run: r²SCAN) used 13 vCPU-minutes.", "A calculation may also rest on runs that weren't added for it."]}}